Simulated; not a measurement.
{"title": "Ga(C₂H₅)₃(g) → Ga(C₂H₅)₂* + C₂H₅*, at the two atoms of one dimer (bare As and bare As) on GaAs(001)-β2(2×4)", "sort": "dissociative adsorption", "process": "epitaxy on GaAs from the vapour, or its doping, pretreatment or contamination", "equation": "Ga(C₂H₅)₃(g) → Ga(C₂H₅)₂* + C₂H₅*", "surface": "GaAs(001)-β2(2×4): two As dimers on top and one in a trench. It is clean. The site is the two atoms of one dimer (As and As), which are bare. That dimer is a top one. In the equation, * marks a group on the surface.", "molecules": ["triethylgallium"], "series": [{"series": "dissociative adsorption, as the reaction changes (crystal: GaAs; face: (001)-β2(2×4); cover of the other sites: none; at the two atoms of one dimer (bare As and bare As))", "what_changes": "the reaction", "here": "Ga(C₂H₅)₃(g) → Ga(C₂H₅)₂* + C₂H₅*"}, {"series": "dissociative adsorption, as the face changes (reaction: Ga(C₂H₅)₃(g) → Ga(C₂H₅)₂* + C₂H₅*; crystal: GaAs; cover of the other sites: none)", "what_changes": "the face", "here": "(001)-β2(2×4), at the two atoms of one dimer (bare As and bare As)"}, {"series": "dissociative adsorption, as the crystal changes (reaction: Ga(C₂H₅)₃(g) → Ga(C₂H₅)₂* + C₂H₅*; face: (001)-β2(2×4); cover of the other sites: none; at the two atoms of one dimer (bare As and bare As))", "what_changes": "the crystal", "here": "GaAs"}, {"series": "dissociative adsorption, as the site changes (reaction: Ga(C₂H₅)₃(g) → Ga(C₂H₅)₂* + C₂H₅*; crystal: GaAs; face: (001)-β2(2×4); cover of the other sites: none)", "what_changes": "the site", "here": "at the two atoms of one dimer (bare As and bare As)"}], "method": {"slab": "The slab has 7 atomic layers, and was built at the bulk's r²SCAN+rVV10 lattice constants. Its lowest two layers are held, as is the underside's ending of H on three dangling bonds in four. The top's reconstruction and cover were chosen, and weren't tested against others. For this record DFT relaxed all but the 56 held atoms of the slab's 124 (Ga₄₄As₅₆H₂₄), in a periodic cell of 15.97 by 15.97 Å at 90° (2.55 nm²) that is 27.5 Å high.", "dft": "Plane-wave PAW DFT in our DFT code, with a cutoff of 510 eV (around which the plane waves fade out), the single k-point (0.25, 0.25), Gaussian smearing of 0.02 eV and a dipole correction. Each gas is one molecule in a box, at the same cutoff. Structures were converged on r²SCAN+rVV10's own forces, to 0.03 eV/Å unless a doubt says otherwise, by our optimiser, in which a learned potential only chooses the next point. Each energy is then a single point with a search for lower electronic states, magnetic ones included. The values in HSE06-D3(BJ), rev-vdW-DF2 and RPBE are such single points on r²SCAN+rVV10's structures, and not those methods' own minima or saddles. RPBE has no dispersion term, so can put a state that dispersion binds, as it does a large adsorbed molecule, far too high. The values on a finer k-mesh are single points on the same structures. VASP 6.6.1 repeated r²SCAN+rVV10's single points, with its own PAW datasets and a cutoff of 600 eV.", "search": "Paths were searched with the potential PET-MAD (PET-MAD-S 1.6, learned from r²SCAN without spin), with D3(BJ) added. From 2 choices of reacting atoms it relaxed 137 poses with the bonds half made, tried to climb from 17 of them to saddles, and drove the bonds from 10 other starts, and found 6 paths, repeats included. 4 of the lowest paths were then tried in DFT. The record gives one that runs downhill from the gas if there is one, and otherwise the lowest, preferring those without side reactions. Each saddle has a negative curvature in DFT, and was followed down on both sides. A lower path, or another reaction altogether, may exist. Any barrier between the gas and the path's start wasn't searched for in DFT.", "zero_point_terms": "They are harmonic, from the vibrations of 20 atoms at and around the reacting bonds, with all the others held. Each is for r²SCAN+rVV10's own states, and needn't suit a method whose value is between others. None is given for a value whose free molecule isn't wholly among those atoms.", "warnings": "The optimiser's points go through the program's interface for dynamics, which can warn of a trajectory's energy whenever the search jumps to an unrelated structure. A real change of electronic state at a given structure shows against its single point, and is then listed as a doubt."}, "known_errors": ["This sort of step missed our check against measurements. Against 3 measured activation energies of hydrides' and HCl's sticking on Si(001) and Ge(001), with zero-point terms added and the lowest of our mechanisms for each, r²SCAN+rVV10 was off by 0.33 eV on average (98% of their mean size), and too low in each. On the same structures the error was 0.26 eV (77%) in HSE06-D3(BJ), 0.21 eV (62%) in rev-vdW-DF2, 0.19 eV (57%) in RPBE. An apparent activation energy of sticking is only a rough measure of the saddle's energy from the gas.", "In 94 random steps of this kind, a second search with two to four times the tries found a path more than 0.1 eV lower, or one with no barrier, in 6, where barriers averaged 1.0 eV. Six slower ones hadn't ended, and neither search can find a mechanism that wasn't among its routes.", "On our structures, mostly of non-metals, VASP's single points repeated 133 of r²SCAN+rVV10's barriers to 0.008 eV on average (1% of their mean size), and 159 reaction energies to 0.012 eV (1%). A finer k-mesh moved such values by under 0.01 eV on average (under 1%), and by 0.17 eV at most.", "Energies are electronic ones, extrapolated to no smearing, with no zero-point, thermal or entropy terms and no spin–orbit coupling. They hold for this slab and coverage, and the slab's size wasn't varied for this case."], "reacting_bonds": {"site_and_mechanism": "Ga(C₂H₅)₂ goes to a surface As atom and C₂H₅ to the other", "bonds_to_form": ["Ga125–As4", "C126–As6"], "bonds_to_break": ["Ga125–C126"], "bonds_free_to_break_or_stay": ["As4–As6"]}, "outcome": "One saddle was found on the path.", "values": [{"quantity": "barrier", "definition": "The energy of the saddle less that of the adsorbed complex. The path itself starts 0.22 eV above the latter, and no barrier between those two was calculated.", "eV": {"r²SCAN+rVV10": 1.38, "HSE06-D3(BJ)": 1.44, "rev-vdW-DF2": 1.21, "RPBE": 1.2, "r²SCAN+rVV10 on a finer k-mesh": 1.38, "r²SCAN+rVV10 in VASP": 1.36}, "agreement": "The slab's 3 methods with dispersion span 0.23 eV, or 17% of r²SCAN+rVV10's value.", "zero_point_term_to_add_eV": {"r²SCAN+rVV10": -0.04}}, {"quantity": "saddle's energy from the gas", "definition": "The energy of the saddle less that of the reactants apart. It's negative where the saddle lies below the gas's level.", "eV": {"r²SCAN+rVV10": 0.24, "HSE06-D3(BJ)": 0.14, "rev-vdW-DF2": 0.38, "RPBE": 1.76, "r²SCAN+rVV10 on a finer k-mesh": 0.24, "r²SCAN+rVV10 in VASP": 0.22}, "agreement": "The slab's 3 methods with dispersion agree on the sign, and span 0.24 eV, or 100% of r²SCAN+rVV10's value. RPBE, without dispersion, has the same sign as r²SCAN+rVV10."}, {"quantity": "reverse barrier", "definition": "The energy of the saddle less that of the path's end.", "eV": {"r²SCAN+rVV10": 1.93, "HSE06-D3(BJ)": 2.07, "rev-vdW-DF2": 1.75, "RPBE": 1.82, "r²SCAN+rVV10 on a finer k-mesh": 1.93, "r²SCAN+rVV10 in VASP": 1.93}, "agreement": "The slab's 3 methods with dispersion span 0.32 eV, or 17% of r²SCAN+rVV10's value.", "zero_point_term_to_add_eV": {"r²SCAN+rVV10": -0.05}}, {"quantity": "largest rise", "definition": "Each method's own largest rise from one state to a later one, between the reactants and the products, among the states that it calculated. In r²SCAN+rVV10 it's from the adsorbed complex to the saddle.", "eV": {"r²SCAN+rVV10": 1.38, "HSE06-D3(BJ)": 1.44, "rev-vdW-DF2": 1.21, "RPBE": 1.76, "r²SCAN+rVV10 on a finer k-mesh": 1.38, "r²SCAN+rVV10 in VASP": 1.36}, "agreement": "The slab's 3 methods with dispersion span 0.23 eV, or 17% of r²SCAN+rVV10's value.", "zero_point_term_to_add_eV": {"r²SCAN+rVV10": -0.04}}, {"quantity": "adsorption energy", "definition": "The energy of the adsorbed complex less that of the reactants apart. It's negative where the gas binds, before it reacts. Only places near the reacting sites were searched.", "eV": {"r²SCAN+rVV10": -1.14, "HSE06-D3(BJ)": -1.3, "rev-vdW-DF2": -0.83, "RPBE": 0.57, "r²SCAN+rVV10 on a finer k-mesh": -1.14, "r²SCAN+rVV10 in VASP": -1.14}, "agreement": "The slab's 3 methods with dispersion agree on the sign, and span 0.47 eV, or 41% of r²SCAN+rVV10's value. RPBE, without dispersion, has the opposite sign to r²SCAN+rVV10."}, {"quantity": "reaction energy", "definition": "The energy of the path's end less that of the reactants apart. It's negative where the step releases energy. The product is the minimum in which this path ends, and may not be the lowest.", "eV": {"r²SCAN+rVV10": -1.69, "HSE06-D3(BJ)": -1.93, "rev-vdW-DF2": -1.37, "RPBE": -0.06, "r²SCAN+rVV10 on a finer k-mesh": -1.69, "r²SCAN+rVV10 in VASP": -1.71}, "agreement": "The slab's 3 methods with dispersion agree on the sign, and span 0.56 eV, or 33% of r²SCAN+rVV10's value. RPBE, without dispersion, has the same sign as r²SCAN+rVV10."}], "rate_constants": {"about": "log₁₀ of rates in s⁻¹ over one saddle at one site, by harmonic transition-state theory. Each takes its method's energies, and r²SCAN+rVV10's quantum vibrations of the atoms that the zero-point terms cover, with those under 50 cm⁻¹ raised to that. The spread is that of the methods with dispersion. It isn't the whole error, since tunnelling, other paths, anharmonic motion and the other atoms' entropy are left out. None is given where a barrier is too low for the theory, or from a molecule that the method binds by under 3kT. They haven't been checked against measurements, and aren't rates of growth or etching.", "tables": [{"of": "From the adsorbed complex over the saddle. The molecule can desorb instead, so this doesn't rank gases by how readily they react.", "rates": [{"celsius": 400, "log10_per_second": {"r²SCAN+rVV10": 2.5, "HSE06-D3(BJ)": 2.0, "rev-vdW-DF2": 3.8, "RPBE": null}, "spread_in_decades": 1.8}, {"celsius": 550, "log10_per_second": {"r²SCAN+rVV10": 4.4, "HSE06-D3(BJ)": 4.0, "rev-vdW-DF2": 5.4, "RPBE": null}, "spread_in_decades": 1.4}, {"celsius": 700, "log10_per_second": {"r²SCAN+rVV10": 5.7, "HSE06-D3(BJ)": 5.3, "rev-vdW-DF2": 6.5, "RPBE": null}, "spread_in_decades": 1.2}]}, {"of": "Backwards from the path's end over the saddle.", "rates": [{"celsius": 400, "log10_per_second": {"r²SCAN+rVV10": -1.3, "HSE06-D3(BJ)": -2.4, "rev-vdW-DF2": 0.0, "RPBE": -0.6}, "spread_in_decades": 2.4}, {"celsius": 550, "log10_per_second": {"r²SCAN+rVV10": 1.3, "HSE06-D3(BJ)": 0.4, "rev-vdW-DF2": 2.4, "RPBE": 1.9}, "spread_in_decades": 2.0}, {"celsius": 700, "log10_per_second": {"r²SCAN+rVV10": 3.1, "HSE06-D3(BJ)": 2.3, "rev-vdW-DF2": 4.0, "RPBE": 3.6}, "spread_in_decades": 1.7}]}]}, "notes": ["A separate search over sites and conformers found no product of this equation alone that lies more than 0.05 eV below this path's."], "states": {"about": "All of these are r²SCAN+rVV10's, unless a key names another method. An atom's number is its place in the cell, and a bonded neighbour is any atom within about 1.3 times the sum of the covalent radii, which at a saddle can be a mere contact. Energies count from the surface before the step, with any arriving gas far away. An imaginary wavenumber is from DFT's curvature along a direction that the optimiser's model gave, so its size is a lower limit. Bader's charges are left out where their basins were doubtful, and on a slab with covalent bonds between like atoms, where their signs can mislead. Löwdin's are on another scale, and are too positive by the electrons that their orbitals miss, as their mean shows. A slab's gap and edges are those of the whole thin slab at its k-points, surface states and underside included, so they aren't the material's own. Those points omit Γ, so they can overstate even the slab's gap, and serve only to compare states. Where a molecule has no bound empty level, its LUMO is a state of its box. The dipole is the whole cell's, and is positive where its positive end is on top.", "in_order": [{"state": "the surface before the step", "is": "a minimum", "lengths_Å": {"As4–As6": 2.51}, "bonded_neighbours_Å": {"As4": "Ga14 2.39, Ga13 2.52, As6 2.51", "As6": "Ga17 2.39, Ga16 2.52, As4 2.51"}, "loewdin_charges_e": {"As4": -0.03, "As6": -0.03, "mean of all atoms": 0.03}, "gap_eV": {"r²SCAN+rVV10": 1.57, "HSE06-D3(BJ)": 2.01}, "band_edges_from_the_vacuum_eV": {"r²SCAN+rVV10": {"highest_filled": -5.35, "lowest_empty": -3.77}, "HSE06-D3(BJ)": {"highest_filled": -5.56, "lowest_empty": -3.55}}, "dipole_e_Å": -0.84}, {"state": "the arriving gas", "is": "a molecule of GaC₆H₁₅", "lengths_Å": {"Ga125–C126": 1.97}, "bonded_neighbours_Å": {"Ga125": "C133 1.97, C126 1.97, C140 1.97", "C126": "H131 1.09, H132 1.10, C127 1.53, Ga125 1.97"}, "loewdin_charges_e": {"Ga125": 0.89, "C126": -0.57, "mean of all atoms": 0.03}, "homo_lumo_gap_eV": {"r²SCAN+rVV10": 4.66, "HSE06-D3(BJ)": 5.38}}, {"state": "the adsorbed complex", "is": "a minimum off the path, the lowest that was found with the gas whole, which may lie at another site", "energy_eV": -1.14, "lengths_Å": {"Ga125–C126": 1.97, "Ga125–Ga14": 2.66, "Ga125–As4": 2.68}, "bonded_neighbours_Å": {"As4": "Ga14 2.49, Ga13 2.52, Ga125 2.68, As6 2.50", "Ga14": "C133 2.26, As31 2.43, As27 2.49, As4 2.49, Ga125 2.66", "Ga125": "C126 1.97, C140 1.98, C133 2.23, Ga14 2.66, As4 2.68", "C126": "H132 1.09, H131 1.10, C127 1.52, Ga125 1.97"}, "loewdin_charges_e": {"As4": -0.05, "Ga14": 0.23, "Ga125": 0.66, "C126": -0.53, "mean of all atoms": 0.03}, "gap_eV": {"r²SCAN+rVV10": 1.6, "HSE06-D3(BJ)": 2.03}, "dipole_e_Å": -0.48, "other_bonds_since_the_reactants": "Ga14–Ga125 and Ga14–C133 formed"}, {"state": "the path's start", "is": "a minimum", "energy_eV": -0.93, "lengths_Å": {"Ga125–As4": 4.12, "C126–As6": 3.38, "Ga125–C126": 2.0, "As4–As6": 2.49}, "other_bonds_since_the_reactants": "As6–Ga125 formed"}, {"state": "the saddle", "is": "a saddle", "energy_eV": 0.24, "lengths_Å": {"Ga125–As4": 4.16, "C126–As6": 2.33, "Ga125–C126": 2.44, "As4–As6": 3.0}, "angles_deg": {"C126–Ga125–As4": 102, "As6–As4–Ga125": 34, "Ga125–C126–As6": 60, "As4–As6–C126": 160}, "imaginary_wavenumber_per_cm": 180, "bonded_neighbours_Å": {"As4": "Ga14 2.31, Ga13 2.42, As6 3.00", "As6": "C126 2.33, Ga125 2.38, Ga17 2.41, Ga16 2.55, As4 3.00", "Ga125": "C140 1.96, C133 1.97, C126 2.44, As6 2.38", "C126": "H132 1.09, H131 1.10, C127 1.52, As6 2.33, Ga125 2.44"}, "loewdin_charges_e": {"As4": -0.26, "As6": 0.14, "Ga125": 0.7, "C126": -0.45, "mean of all atoms": 0.03}, "gap_eV": {"r²SCAN+rVV10": 1.09, "HSE06-D3(BJ)": 1.46}, "dipole_e_Å": -0.23, "other_bonds_since_the_reactants": "As6–Ga125 formed"}, {"state": "the path's end", "is": "a minimum", "energy_eV": -1.69, "lengths_Å": {"Ga125–As4": 2.49, "C126–As6": 1.98, "Ga125–C126": 3.72, "As4–As6": 4.05}, "bonded_neighbours_Å": {"As4": "Ga14 2.34, Ga13 2.46, Ga125 2.49", "As6": "C126 1.98, Ga17 2.38, Ga16 2.47, Ga125 2.54", "Ga125": "C140 1.98, C133 2.00, As4 2.49, As6 2.54", "C126": "H132 1.09, H131 1.09, C127 1.52, As6 1.98"}, "loewdin_charges_e": {"As4": -0.17, "As6": 0.21, "Ga125": 0.45, "C126": -0.38, "mean of all atoms": 0.03}, "gap_eV": {"r²SCAN+rVV10": 1.58, "HSE06-D3(BJ)": 2.02}, "dipole_e_Å": -0.58, "other_bonds_since_the_reactants": "As6–Ga125 formed"}]}, "structures": {"about": "Positions in Å of the reacting groups and the atoms that hold them, with the vacuum along +z. The slab is periodic in its plane, so two bonded atoms may be printed a cell apart. The minima and saddles are r²SCAN+rVV10's.", "the path's start": "As4 8.03 6.64 15.57; As6 7.97 9.12 15.51; Ga13 6.06 6.17 14.09; Ga14 9.49 6.12 13.76; Ga16 6.00 9.78 14.10; Ga17 9.56 9.84 13.86; Ga125 8.99 10.00 17.76; C126 8.35 11.86 17.45; C127 6.86 12.05 17.70; H128 6.26 11.45 17.01; H129 6.58 11.74 18.70; H130 6.53 13.09 17.58; H131 8.93 12.53 18.10; H132 8.62 12.16 16.43; C133 10.94 9.66 17.43; C134 11.54 10.12 16.11; H135 12.63 10.03 16.05; H136 11.19 9.47 15.27; H137 11.28 11.15 15.86; H138 11.44 10.22 18.23; H139 11.18 8.61 17.61; C140 8.08 8.87 19.12; C141 6.62 8.51 18.84; H142 6.17 7.96 19.67; H143 6.00 9.39 18.66; H144 6.53 7.87 17.95; H145 8.67 7.96 19.27; H146 8.14 9.43 20.06", "the saddle": "As4 7.99 6.43 15.65; As6 7.97 9.43 15.59; Ga13 6.11 6.10 14.17; Ga14 9.42 6.03 13.88; Ga16 5.93 9.80 14.11; Ga17 9.57 9.87 13.84; Ga125 9.02 9.92 17.67; C126 7.89 11.63 16.36; C127 6.52 11.91 16.92; H128 5.75 11.85 16.15; H129 6.23 11.20 17.70; H130 6.45 12.92 17.35; H131 8.69 12.06 16.99; H132 8.07 12.08 15.38; C133 10.96 10.22 17.56; C134 11.56 10.44 16.18; H135 12.64 10.61 16.21; H136 11.42 9.56 15.53; H137 11.12 11.31 15.68; H138 11.16 11.09 18.20; H139 11.43 9.36 18.05; C140 7.87 9.62 19.23; C141 6.71 8.65 18.99; H142 6.11 8.51 19.90; H143 6.04 9.00 18.21; H144 7.07 7.67 18.68; H145 8.52 9.25 20.02; H146 7.50 10.60 19.57", "the path's end": "As4 8.02 5.67 15.70; As6 7.96 9.71 15.55; Ga13 6.11 6.11 14.22; Ga14 9.45 5.97 13.88; Ga16 5.96 9.87 14.10; Ga17 9.56 9.94 13.81; Ga125 8.64 7.72 16.98; C126 8.07 11.37 16.62; C127 6.75 11.69 17.30; H128 5.97 11.93 16.57; H129 6.40 10.86 17.91; H130 6.86 12.56 17.95; H131 8.87 11.20 17.35; H132 8.39 12.18 15.97; C133 10.61 7.95 17.23; C134 11.52 8.35 16.08; H135 12.56 8.50 16.39; H136 11.53 7.60 15.28; H137 11.21 9.30 15.62; H138 10.70 8.68 18.04; H139 10.95 7.00 17.65; C140 7.61 7.87 18.67; C141 6.12 7.58 18.61; H142 5.64 7.63 19.59; H143 5.60 8.29 17.96; H144 5.92 6.58 18.20; H145 8.11 7.19 19.36; H146 7.79 8.88 19.06"}, "run_times": ["relaxations with the learned potential PET-MAD and D3(BJ) (124 atoms): 31 s on 8 vCPUs (AMD EPYC).", "search for the step's paths with the learned potential PET-MAD and D3(BJ) (146 atoms): 4,742 s on 16 vCPUs (AMD EPYC).", "r²SCAN+rVV10 relaxation in our DFT code, with the learned potential PET-MAD choosing the steps, 8 runs (124 to 146 atoms): 121 to 417 s each on 16 vCPUs (AMD EPYC, Intel Xeon, Intel Xeon 6975P-C).", "r²SCAN+rVV10 single point in our DFT code, with a search for lower electronic states, 11 runs (124 to 146 atoms): 253 to 527 s each on 16 vCPUs (AMD EPYC, AMD EPYC 9755, Intel Xeon).", "r²SCAN+rVV10 relaxation of a molecule in our DFT code, with the learned potential PET-MAD choosing the steps (22 atoms): 70 s on 8 vCPUs (AMD EPYC).", "r²SCAN+rVV10 single point of a molecule in our DFT code, with a search for lower electronic states, 2 runs (22 atoms): 33 to 147 s each on 8 vCPUs (AMD EPYC, Intel Xeon).", "r²SCAN+rVV10 search for saddles and their ends in our DFT code, with the learned potential PET-MAD choosing the steps (146 atoms): 3,148 s on 16 vCPUs (AMD EPYC).", "search for the lowest product with the learned potential PET-MAD and D3(BJ) (146 atoms): 762 s on 16 vCPUs (Intel Xeon).", "rev-vdW-DF2 single point of a molecule in our DFT code, with a search for lower electronic states (22 atoms): 21 s on 8 vCPUs (AMD EPYC).", "RPBE single point of a molecule in our DFT code, with a search for lower electronic states (22 atoms): 14 s on 8 vCPUs (AMD EPYC).", "HSE06-D3(BJ) single point of a molecule in our DFT code, with a search for lower electronic states (22 atoms): 16 s on one H200.", "rev-vdW-DF2 single point in our DFT code, with a search for lower electronic states (124 atoms): 261 s on 16 vCPUs (AMD EPYC).", "RPBE single point in our DFT code, with a search for lower electronic states (124 atoms): 142 s on 16 vCPUs (AMD EPYC).", "a run of our DFT code that needed more memory (124 atoms): 432 s on 16 vCPUs (AMD EPYC).", "HSE06-D3(BJ) single point in our DFT code, with a search for lower electronic states (124 atoms): 2,508 s on 32 vCPUs (Intel Xeon).", "r²SCAN+rVV10 single point in our DFT code, with a search for lower electronic states (124 atoms): 2,719 s on 60 vCPUs (Intel Xeon).", "rev-vdW-DF2 single points on 3 structures in our DFT code, with a search for lower electronic states (146 atoms): 495 s on 16 vCPUs (AMD EPYC).", "RPBE single points on 3 structures in our DFT code, with a search for lower electronic states (146 atoms): 708 s on 16 vCPUs (AMD EPYC).", "HSE06-D3(BJ) single points on 3 structures in our DFT code, with a search for lower electronic states (146 atoms): 134 s on one H100.", "r²SCAN+rVV10 single points on 3 structures in our DFT code, with a search for lower electronic states (146 atoms): 1,562 s on 60 vCPUs (AMD EPYC).", "r²SCAN+rVV10 force constants by finite differences in our DFT code, 4 runs (124 to 146 atoms): 1,491 to 5,268 s each on 16 vCPUs (AMD EPYC, Intel Xeon).", "r²SCAN+rVV10 force constants by finite differences in our DFT code (22 atoms): 732 s on 8 vCPUs (AMD EPYC)."]}